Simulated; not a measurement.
{"formula": "Pt5ZnTe", "space_group": "P4/mmm", "property": "band gap", "method": {"name": "HSE06, without phonons or spin–orbit coupling, but for the values that name the coupling", "program": "dft", "known_error": "In our tests HSE06 closed several narrow gaps, of up to 0.3 eV, and an optical one of 0.75 eV. A zero can also be false where the real crystal has a lower symmetry."}, "notes": ["The calculation keeps the crystal's symmetry, so it could miss a gap that needs orbitals or charges to order, or atoms to pair."], "values": {"band_gap_eV": 0.0, "band_gap_with_spin_orbit_eV": 0.0}, "structure": {"cell": {"a": 3.962, "c": 7.51}, "sites": [["Pt", "1a", 0, 0, 0], ["Pt", "4i", 0, 0.5, 0.2548], ["Zn", "1c", 0.5, 0.5, 0], ["Te", "1b", 0, 0, 0.5]], "relaxed_in": "r²SCAN", "starting_structure": "a calculated one from the Open Quantum Materials Database"}, "ground_state": {"method": "r²SCAN", "program": "dft", "energy_above_hull_meV_per_atom": 47, "band_gap_eV": 0.0, "band_gap_with_spin_orbit_eV": 0.0, "magnetic_order": "none"}, "notes_on_the_results": {"notes": ["When HSE06 is made self-consistent with spin–orbit coupling, there is still no gap."]}, "run_times": {"this_property": ["HSE06 single point with band energies (7 atoms, 128 k-points, bands at 8 k-points): 20 s on 16 vCPUs (AMD EPYC).", "HSE06 single point (7 atoms, 128 k-points): 11 s on 16 vCPUs (AMD EPYC).", "r²SCAN+SOC single point with band energies (7 atoms, 216 k-points, with a search for the band edges over many further k-points): 12 s on 16 vCPUs (AMD EPYC).", "HSE06+SOC single point with band energies (7 atoms, 128 k-points, bands at 3 k-points): 2.9 min on 16 vCPUs (AMD EPYC).", "Together these used 57 vCPU-minutes."]}}